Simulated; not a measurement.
{"formula": "ScNiSn", "space_group": "Pnma", "property": "plasma frequency and Fermi velocity", "method": {"name": "r²SCAN", "program": "The DFT code and BoltzTraP2 26.3.1", "known_error": "In our tests on 28 metals, its plasma frequencies missed the measured ones by 13% in the median and were mostly too high, most of all in the magnets Fe and FeSn, at 1.7 and 2.6 times the measured."}, "notes": ["BoltzTraP2 interpolated the bands from 415 irreducible k-points. The sums over the Fermi surface are at 300 K, without spin–orbit coupling. The plasma frequency is Drude's, unscreened. All electrons are taken to have one mean free path λ, which isn't calculated. Correlations that make electrons heavier are left out."], "structure": {"cell": {"a": 6.672, "b": 4.348, "c": 7.44}, "sites": [["Sc", "4c", 0.0118, 0.25, 0.2091], ["Ni", "4c", 0.2968, 0.25, 0.9187], ["Sn", "4c", 0.1991, 0.25, 0.589]], "relaxed_in": "r²SCAN", "starting_structure": "a measured one from the Crystallography Open Database"}, "values": {"plasma_frequency_eV": 3.57, "rms_fermi_velocity_1e5_m_per_s": 4.49, "resistivity_times_mean_free_path_1e-16_ohm_m2": 18.1, "lowest_plasma_frequency_eV": 3.04, "highest_plasma_frequency_eV": 4.15, "resistivity_times_mean_free_path_along_best_axis_1e-16_ohm_m2": 13.2, "resistivity_times_mean_free_path_along_worst_axis_1e-16_ohm_m2": 28.1}, "ground_state": {"method": "r²SCAN", "program": "dft", "energy_above_hull_meV_per_atom": 0, "magnetic_order": "none"}, "notes_on_the_results": {"notes": ["The plasma frequency is 4.15 eV along b, 3.41 along a and 3.04 along c, with a root mean square of 3.57.", "The resistivity times λ is 13.2 × 10⁻¹⁶ Ω m² along b, 18.4 along a and 28.1 along c, with a harmonic mean of 18.1."]}, "run_times": {"this_property": ["r²SCAN single point with band energies, 5 runs (12 atoms, 224 k-points): from 11 s (bands at 72 k-points) to 21 s (bands at 415 k-points) on 16 vCPUs (AMD EPYC), summing to 80 s.", "BoltzTraP2, band interpolation and Boltzmann transport, 3 runs (12 atoms, 8 bands): from 2 s (72 irreducible k-points) to 3 s (415 irreducible k-points) on 4 vCPUs (AMD EPYC), summing to 8 s.", "Together these used 22 vCPU-minutes."]}}